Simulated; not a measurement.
{"formula": "Ca2MnRh3As4", "space_group": "P-4m2", "property": "altermagnetism and spin splitting", "method": {"name": "r²SCAN", "program": "dft", "known_error": "Its classing of a given order agreed with a second analysis for all 137 antiferromagnets in our tests, so it is as sure as the calculated order and structure."}, "notes": ["In the calculated order, spins are opposed in half of the Mn–Mn pairs at 4.24 Å and in all at 5.99 Å. The real crystal's pattern can be another.", "The remaining notes are on the crystal's structure and ground state.", "r²SCAN can give a metal moments that are too large, or that the real one lacks, and can choose the wrong order."], "caution": "The crystal's structure or ground state is in some doubt; see the notes after the results.", "structure": {"cell": {"a": 4.237, "c": 10.195}, "sites": [["Ca", "2g", 0, 0.5, 0.2569], ["Mn", "1a", 0, 0, 0], ["Rh", "1b", 0.5, 0.5, 0], ["Rh", "2g", 0, 0.5, 0.6182], ["As", "1c", 0.5, 0.5, 0.5], ["As", "1d", 0, 0, 0.5], ["As", "2g", 0, 0.5, 0.8597]], "relaxed_in": "r²SCAN", "starting_structure": "a calculated one from the Alexandria database"}, "values": {"is_altermagnet": false, "largest_spin_moment_within_a_sphere_μB": 3.78}, "ground_state": {"method": "r²SCAN", "program": "dft", "energy_above_hull_meV_per_atom": 89, "magnetic_order": "antiferromagnetic"}, "notes_on_the_results": {"notes": ["It isn't an altermagnet, since a translation takes one spin's atoms to the other's, which makes the two spins' bands the same at every k-point. None of the orders that were searched is one.", "The remaining notes are on the crystal's structure and ground state.", "In its magnetic order, a distortion strains the crystal by up to 0.3% and shifts atoms by up to 0.02 Å, which is averaged out in the structure that is given."]}}